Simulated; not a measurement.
{"formula": "CaY2S3", "space_group": "P-3m1", "property": "plasma frequency and Fermi velocity", "method": {"name": "r²SCAN", "program": "The DFT code and BoltzTraP2 26.3.1", "known_error": "In our tests on 28 metals, its plasma frequencies missed the measured ones by 13% in the median and were mostly too high, most of all in the magnets Fe and FeSn, at 1.7 and 2.6 times the measured."}, "notes": ["BoltzTraP2 interpolated the bands from 1103 irreducible k-points. The sums over the Fermi surface are at 300 K, without spin–orbit coupling. The plasma frequency is Drude's, unscreened. All electrons are taken to have one mean free path λ, which isn't calculated. Correlations that make electrons heavier are left out."], "structure": {"cell": {"a": 3.943, "c": 9.658}, "sites": [["Ca", "1a", 0, 0, 0], ["Y", "2d", "1/3", "2/3", 0.3449], ["S", "1b", 0, 0, 0.5], ["S", "2d", "1/3", "2/3", 0.8287]], "relaxed_in": "r²SCAN", "starting_structure": "a calculated one from the Open Quantum Materials Database"}, "values": {"plasma_frequency_eV": 3.43, "rms_fermi_velocity_1e5_m_per_s": 5.55, "resistivity_times_mean_free_path_1e-16_ohm_m2": 25.8, "lowest_plasma_frequency_eV": 1.78, "highest_plasma_frequency_eV": 4.01, "resistivity_times_mean_free_path_along_best_axis_1e-16_ohm_m2": 19.3, "resistivity_times_mean_free_path_along_worst_axis_1e-16_ohm_m2": 77.3}, "ground_state": {"method": "r²SCAN", "program": "dft", "energy_above_hull_meV_per_atom": 0, "magnetic_order": "none"}, "notes_on_the_results": {"notes": ["The plasma frequency is 4.01 eV in the ab plane and 1.78 along c, with a root mean square of 3.43. On their own k-mesh, these sums have 0.32 states per eV and atom at the Fermi level.", "The resistivity times λ is 19.3 × 10⁻¹⁶ Ω m² in the ab plane and 77.3 along c, with a harmonic mean of 25.8."]}, "run_times": {"this_property": ["r²SCAN single point with band energies, 2 runs (6 atoms, 400 k-points): 13 s (bands at 69 k-points) and 22 s (bands at 204 k-points) on 4 vCPUs (AMD EPYC).", "r²SCAN single point with band energies, 5 runs (6 atoms, 400 k-points): from 8 s (bands at 320 k-points) to 20 s (bands at 1,103 k-points) on 16 vCPUs (AMD EPYC), summing to 59 s.", "BoltzTraP2, band interpolation and Boltzmann transport, 4 runs (6 atoms, 3 bands): from 6 s (449 irreducible k-points) to 12 s (1,103 irreducible k-points) on 4 vCPUs (Intel Xeon), summing to 32 s.", "Together these used 20 vCPU-minutes."]}}